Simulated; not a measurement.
{"formula": "C8H20NiO8", "space_group": "P-1", "property": "refractive index and optical absorption", "method": {"name": "r²SCAN+rVV10 by independent particles, moved to HSE06's gap, without excitons, local fields, phonons or spin–orbit coupling", "program": "dft", "known_error": "We have no test on magnets, and in our tests on 54 other crystals with direct gaps over 1.2 eV, it missed the refractive index measured below the gap by 3% on average."}, "notes": ["In a magnet one shift for all transitions is crude, and those within an ion's own shell, which colour many such crystals, are missing. Local fields would lower the index and the absorption most for light polarised perpendicular to its chains.", "The onsets share the error of HSE06's gap. In our tests on 44 magnetic insulators of 3d metals, HSE06 missed the measured gap, mostly an edge of absorption, by 0.7 eV on average, and was usually too wide.", "The remaining notes are on the crystal's structure and ground state.", "Without a U, the gap in r²SCAN+rVV10 of a compound with moments on an open d shell can be several times too narrow.", "r²SCAN+rVV10 can choose the wrong magnetic order, or give one to a crystal that really has none."], "caution": "Some of these results are doubtful; see the notes after them.", "structure": {"cell": {"a": 4.779, "b": 6.197, "c": 10.317, "alpha": 74.31, "beta": 85.83, "gamma": 77.16}, "sites": [["Ni", "1a", 0, 0, 0], ["H", "2i", 0.0761, 0.513, 0.3861], ["H", "2i", 0.177, 0.3263, 0.8189], ["H", "2i", 0.2259, 0.0945, 0.4013], ["H", "2i", 0.2543, 0.6479, 0.951], ["H", "2i", 0.2936, 0.6944, 0.5438], ["H", "2i", 0.4217, 0.0994, 0.8351], ["H", "2i", 0.3636, 0.5663, 0.2755], ["H", "2i", 0.4127, 0.2726, 0.5673], ["H", "2i", 0.4955, 0.7558, 0.9858], ["H", "2i", 0.4706, 0.8599, 0.6989], ["C", "2i", 0.1338, 0.2437, 0.1977], ["C", "2i", 0.2965, 0.4391, 0.3608], ["C", "2i", 0.3073, 0.2201, 0.3189], ["C", "2i", 0.4903, 0.3922, 0.4805], ["O", "2i", 0.0961, 0.6096, 0.8272], ["O", "2i", 0.2138, 0.159, 0.8325], ["O", "2i", 0.2312, 0.103, 0.1255], ["O", "2i", 0.3161, 0.7112, 0.0212]], "relaxed_in": "r²SCAN+rVV10", "starting_structure": "a measured one from the Crystallography Open Database"}, "values": {"refractive_index_at_long_wavelengths": 1.55, "electronic_permittivity": 2.41, "refractive_index_at_589_nm": 1.56, "refractive_index_at_589_nm_by_polarisation": {"at 53° from b": 1.51, "at 38° from c": 1.57, "at 43° from b": 1.61}, "birefringence_at_long_wavelengths": 0.101, "birefringence_at_589_nm": 0.105, "abbe_number": 78, "onset_of_direct_absorption_at_1_per_μm_eV": 6.29, "onset_above_band_gap_eV": 0.19, "onset_of_direct_absorption_at_10_per_μm_eV": 7.42, "direct_absorption_at_589_nm_per_μm": 0, "efficiency_of_an_ideal_solar_cell_0.5_μm_thick_by_direct_absorption_percent": 0.0}, "ground_state": {"method": "r²SCAN+rVV10", "program": "dft", "energy_above_hull_meV_per_atom": 55, "magnetic_order": "antiferromagnetic"}, "notes_on_the_results": {"notes": ["Every transition is moved up by 2.46 eV, which makes the least direct gap 6.11 eV, as in HSE06. That is also its band gap, to within 0.02 eV.", "The transition across r²SCAN+rVV10's least direct gap is forbidden or nearly so: its Kane energy 2|p|²/m is under 0.01 eV. No transition at that point up to 3.0 eV higher has a mean Kane energy of 1 eV.", "Some polarisation reaches 1 per μm at 6.28 eV, but from 6.55 to 7.13 eV none does, and only at 7.39 eV do they all. The first polarisation lies at 44° from b and the last at 50° from b, 62° apart. In between, the strongest absorption falls back to 0.00 per μm, at 6.70 eV.", "Up to 13 eV, the mean ε₂, smoothed, has peaks of 0.78 at 7.5 eV, 2.0 at 9.3 eV and 1.6 at 10.7 eV.", "A weaker band lies below the main absorption, and the onset at 1 per μm may be either's.", "The remaining notes are on the crystal's structure and ground state.", "Its volume ends 7% smaller than in the measured structure from which it began. The calculation leaves out thermal and zero-point expansion."]}, "run_times": {"this_property": ["HSE06 single point with band energies (74 atoms, 12 k-points, bands at 4 k-points, spin-polarised): 59 s on 32 vCPUs (AMD EPYC).", "r²SCAN+rVV10 single point with independent-particle optics, 2 runs (74 atoms, 84 k-points, spin-polarised): 91 s (1 k-point for the optics, 114 empty bands) and 64 min (166 empty bands) on 16 vCPUs (AMD EPYC).", "Together these used 18 vCPU-hours."]}}